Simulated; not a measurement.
{"film": "amorphous InGaZnO₄ (cooled at 3 K/ps)", "defect": "one H in an oxygen vacancy", "method": "Plane-wave PAW DFT in VASP 6.6.1, with the potentials In_d, Ga_d_GW, Zn, O and H, at 450 eV, in a periodic amorphous cell of about 72 metal atoms, made self-consistent at the one k-point (¼, ¼, ¼). Each run begins with a rough one in PBEsol, which in a charged cell gives a BRMIX warning, as it starts from neutral atoms. Every run is a single point at a structure that r²SCAN relaxed in our DFT code, in a cell that a learned potential had quenched. A defect's structure is a minimum from a search about one site. It needn't be the lowest there, nor its charge the stable one. The cell has one defect for about 100 O, and a uniform background cancels any charge. Its O are matched to the perfect film's by the least movement, which also names any vacant site, and a distance from the defect is from the nearest of that site and its H. r²SCAN and LAK are meta-GGAs, and HSE06 is a screened hybrid. A shift is a core electron's binding energy, as XPS sees it, less its element's mean in the perfect cell. An initial-state shift has no hole, and is that of the depth of r²SCAN's 1s level, for the metals too. A shift with the hole comes from the cost in total energy of taking an electron from one atom's O 1s, In 3d, Ga 2p or Zn 2p shell and out of the cell, while the valence electrons relax, without spin, and the atoms and the other core electrons are held. That cost less the 1s level's depth is set against its mean over eight O, or two atoms of that metal, drawn at random from the perfect cell, and the difference is added to the initial-state shift. A defect's cell is aligned with the perfect one on the levels of the half of the atoms that lie furthest from the defect. The atoms described are any hydroxyl's O, the nearest metal to any H on metal and, where electrons are trapped, the nearby metal or pair of metals whose spheres gain most s electrons in r²SCAN. Beside an H, those must also match the metals that hold the electrons in our DFT code. If that leaves no O or no metal, the most changed one is added, which is that within 4 Å whose 1s level the defect moves most, up or down. In, Ga and Zn count as bonded to O within 2.65, 2.35 and 2.5 Å, and to H within 2.45, 2.2 and 2.25, and H to O within 1.3.", "film's_making": "The film is modelled by 8 cubic, periodic and stoichiometric cells of 168 atoms, with no surface and no hydrogen of their own. A learned potential cooled each from a melt, at 3 K/ps from 1,900 to 700 K, at no pressure. r²SCAN relaxed the cells to zero pressure, though a cube keeps a shear stress of about 1 GPa, and aged them: it put a vacancy (neutral, and +2) or a proton at each O, or a hydride beside each metal atom, relaxed, undid that and relaxed again, and kept any form that was over 0.04 eV lower with no O–O or metal–metal bond. A wider search can still find lower ones. A sputtered or ALD film isn't made so, and its structure may differ.", "known_errors": "An initial-state shift can have the wrong sign beside a defect: in our first 450 or so defects, r²SCAN's hole added 0.4 to 1.0 eV at a hydroxyl, and took 0.3 to 1.0 eV from a metal with trapped electrons, 0.2 ± 0.1 from a hydride's metal and 0.1 ± 0.2 from an O beside a vacancy. Beside a charged defect that was alone, with no free carriers, the shifts would be roughly 0.2 eV higher for each positive charge and lower for each negative one, which can be 100% of them, and that isn't added. The few drawn atoms leave the zero of the shifts with a hole unsure by about 0.04 eV, or 8% of a shift of 0.5 eV. In five defects' cells, a cutoff of 600 eV or four k-points moved r²SCAN's shifts by at most 0.01 eV, or 2% of their mean size. Between gases, such shifts were within about 5% of those of PySCF with all electrons, though each metal had only two or three gases. No larger cell was tried, and no second code has repeated a film.", "lab_check": "Against hydroxyls' measured O 1s shifts in eight crystalline hydroxides and oxyhydroxides, r²SCAN's were 14% (0.16 eV) off on average, mostly too small, which passes our bar of 25%. LAK's and HSE06's were 12% off. In amorphous InGaZnO₄, ZnGa₂O₄ and ZnAl₂O₄, seven separations of O 1s from a metal's line, less the same in that metal's own oxide, were 92% (0.23 eV) off in r²SCAN, which misses that bar, though the sources themselves scatter by 0.1 to 0.3 eV. The shifts of metal–metal bonds in GaSe and InSe had the right sign and were 33% too small, but are too few for a test. No shift at a vacancy or a hydride was checked.", "series": "XPS shifts: single H atoms in oxygen vacancies in amorphous InGaZnO₄ (cooled at 3 K/ps)", "cell": {"name": "cell 5, site 127, from a later search", "atoms_with_no_defect": "In24 Ga24 Zn24 O96", "side_Å": 12.88, "film's_density_g/cm³": 5.88}, "charge": "−1", "hydrogen_is": "H on metal", "metals_about_the_vacant_site_in_the_perfect_film": "In2Zn", "atoms_within_4_Å_of_the_defect_or_described_below,_by_their_numbers_in_this_cell,_xyz_in_Å": "the vacant site: 1.73 0.71 0.39; H 167: 0.00 0.00 0.00; Zn 52: -0.33 1.40 0.62; Zn 50: -1.16 -0.61 -1.02; In 17: 2.15 -0.44 1.69; In 8: 2.60 -0.13 -1.11; O 123: 0.49 -1.30 -1.77; O 122: 0.37 -1.45 2.25; O 110: -2.33 1.39 0.46; O 157: -2.12 -1.79 0.44; O 103: -0.01 1.67 2.46; O 163: 2.03 1.54 -2.40; O 128: 2.66 1.31 3.14; O 133: 2.74 -2.09 0.24; O 89: -0.26 2.86 -0.85; Ga 25: -0.80 -2.64 1.40; O 114: 1.55 3.65 1.32; O 156: 4.32 2.58 0.93; Zn 58: -2.02 2.13 -1.45; Ga 28: 1.46 2.73 2.96; O 76: 4.79 0.28 -0.97; O 135: -2.91 -0.51 -1.80; In 0: -3.21 -0.32 1.41; O 125: -1.25 1.26 -3.10; In 13: 1.39 -3.15 -1.00; Zn 70: 0.38 2.41 -2.78; O 92: -0.11 -3.80 0.20; Ga 35: 3.36 4.07 1.21; Ga 24: 5.25 2.04 -0.57; O 102: 3.47 -1.31 3.26; Ga 44: 0.06 4.25 0.33", "about_this_form": ["In r²SCAN this form's highest filled level lies over the conduction edge or within 0.3 eV of it, so in a larger cell the band may take its electrons.", "Its H is bonded as at charge +1, and metals nearby trap the two further electrons. Except in Ga-rich films with no In, such forms nearly always lie over their site's form at +1 in HSE06, even with the Fermi level at the conduction edge."], "atoms": [{"line": "O 1s of atom 123", "is": "the most changed O within 4 Å", "neighbours_(and_how_many_O_each_metal_has)": "Ga at 1.84 Å (4 O), Zn at 1.94 Å (3 O), In at 2.19 Å (5 O), In at 2.50 Å (5 O); H at 2.25 Å", "from_the_defect_Å": 2.25, "in_the_perfect_film": "Ga at 1.89 Å (4 O), Zn at 1.91 Å (4 O), In at 2.26 Å (5 O), In at 2.43 Å (6 O)", "moved_from_there_Å": 0.21, "initial-state_shift_in_r²SCAN_eV": -0.07, "of_which_the_change_from_the_perfect_film_eV": -0.5, "shift_with_the_hole_eV": {"r²SCAN": -0.24, "LAK": -0.27, "HSE06": -0.28}}, {"line": "Zn 2p of atom 52", "is": "the nearest metal to an H on metal", "neighbours": "O at 1.89, 2.00 and 2.07 Å; H at 1.56 Å; nearest metal Zn at 2.71 Å", "from_the_defect_Å": 1.56, "in_the_perfect_film": "O at 1.87, 1.95, 1.96 and 2.12 Å; nearest metal Ga at 2.85 Å", "moved_from_there_Å": 0.35, "initial-state_shift_in_r²SCAN_eV": 0.56, "of_which_the_change_from_the_perfect_film_eV": 0.5, "shift_with_the_hole_eV": {"r²SCAN": 0.09, "LAK": 0.05, "HSE06": 0.05}}, {"line": "In 3d of atom 17", "is": "a metal with a share of the trapped electrons", "neighbours": "O at 2.12, 2.22, 2.27 and 2.33 Å; nearest metal In at 2.86 Å", "from_the_defect_Å": 1.78, "in_the_perfect_film": "O at 2.04, 2.07, 2.11, 2.21 and 2.28 Å; nearest metal Zn at 3.20 Å", "moved_from_there_Å": 0.27, "s_electrons_gained_in_r²SCAN": 0.13, "initial-state_shift_in_r²SCAN_eV": 0.14, "of_which_the_change_from_the_perfect_film_eV": 0.15, "shift_with_the_hole_eV": {"r²SCAN": -0.6, "LAK": -0.61, "HSE06": -0.66}}, {"line": "In 3d of atom 8", "is": "a metal with a share of the trapped electrons", "neighbours": "O at 2.17, 2.19, 2.23, 2.38 and 2.50 Å; nearest metal In at 2.86 Å", "from_the_defect_Å": 1.93, "in_the_perfect_film": "O at 2.04, 2.10, 2.15, 2.19, 2.35 and 2.43 Å; nearest metal In at 3.20 Å", "moved_from_there_Å": 0.16, "s_electrons_gained_in_r²SCAN": 0.1, "initial-state_shift_in_r²SCAN_eV": 0.14, "of_which_the_change_from_the_perfect_film_eV": 0.33, "shift_with_the_hole_eV": {"r²SCAN": -0.55, "LAK": -0.57, "HSE06": -0.62}}], "other_atoms_within_4_Å": {"columns": "the atom (and its neighbours), its distance from the defect in Å, its initial-state shift in r²SCAN, and the change in that from the perfect film, in eV", "rows": ["Zn 50 (3 O and 1 H, was 4 O) 1.65 0.66 0.10", "O 122 (InGa2) 2.71 -0.43 -0.20", "O 110 (InZn3, was InZn4) 2.75 -0.24 -0.47", "O 157 (InGaZn2) 2.81 0.32 -0.06", "O 103 (InGaZn) 2.87 -0.39 0.14", "O 163 (InGaZn) 2.93 0.08 0.08", "O 128 (In3Ga) 2.96 0.20 -0.11", "O 133 (In4) 2.98 -0.37 -0.40", "O 89 (GaZn3) 3.00 0.22 0.02", "Ga 25 (4 O) 3.09 -0.19 -0.07", "O 114 (Ga3) 3.09 0.36 0.03", "O 156 (InGa2) 3.24 -0.25 0.02", "Zn 58 (4 O) 3.27 0.10 -0.01", "Ga 28 (4 O) 3.28 -0.02 -0.02", "O 76 (In2Ga) 3.37 -0.08 -0.12", "O 135 (Zn4) 3.46 -0.22 0.15", "In 0 (5 O) 3.53 -0.12 -0.10", "O 125 (InZn3) 3.58 -0.27 0.02", "In 13 (5 O) 3.59 -0.47 -0.23", "Zn 70 (4 O) 3.70 0.14 0.04", "O 92 (InGaZn) 3.81 -0.32 -0.07", "Ga 35 (4 O) 3.83 0.24 0.01", "Ga 24 (4 O) 3.89 -0.52 0.04", "O 102 (In2GaZn, was InGaZn) 3.91 0.28 -0.14", "Ga 44 (4 O) 3.92 -0.04 -0.04"]}, "initial-state_shifts_in_r²SCAN_of_the_cell's_95_O": {"mean_change_from_the_perfect_film_of_the_16_within_4_Å_eV": -0.1, "greatest_eV": {"here": 0.78, "at_the_same_sites_in_the_perfect_film": 0.79}, "number_over_+0.8_eV": {"here": 0, "at_the_same_sites_in_the_perfect_film": 0}}, "rough_addition_to_the_shifts_beside_the_defect_if_it_were_alone,_with_no_background_or_free_carriers,_as_a_point_charge_in_the_film's_calculated_static_permittivity_eV": -0.2, "mean_seconds_for_one_hole_on_16_vCPUs,_with_the_last_two_starting_from_r²SCAN's_orbitals": {"the start in PBEsol": 266, "r²SCAN": 434, "LAK": 530, "HSE06": 2720}, "run_times": ["r²SCAN ground state, with core levels and field gradients, in VASP, 2 runs (168 atoms): 546 to 863 s each on 16 vCPUs (AMD EPYC, Intel Xeon).", "single points with a core hole in r²SCAN, then LAK, then HSE06, in VASP, 4 runs (168 atoms): 3,257 to 5,014 s each on 16 vCPUs (AMD EPYC, Intel Xeon).", "LAK ground state, with core levels and field gradients, in VASP (168 atoms): 899 s on 16 vCPUs (AMD EPYC).", "HSE06 ground state, with core levels and field gradients, in VASP (168 atoms): 2,902 s on 16 vCPUs (Intel Xeon)."]}